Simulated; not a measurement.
{"formula": "SrBe3O4", "space_group": "P-62c", "property": "point defect", "of": {"defect": "Cl on O's site", "site": ["O", "2d", "2/3", "1/3", 0.25]}, "method": {"name": "HSE06 supercell at one k-point, with the atoms held where r²SCAN left them after a search in PBEsol, and corrected for its size", "program": "VASP 6.6.1, with our DFT code for the band gap and the permittivities, and pydefect 0.10.1 for the correction"}, "notes": ["Charges from +1 to −1 were calculated, in a supercell of 112 atoms whose images lie 10.0 Å apart. There, at one mean-value k-point, away from Γ, VASP relaxed nine defect structures with PBEsol, and then, with r²SCAN, the best at each charge that the defect held. A relaxation stops, often at its first step in the second functional, once it is predicted to gain under 4 meV more in the first or 8 meV in the second, and that gain is counted. One that runs out of steps may have up to 50 meV left. The size correction (after Kumagai and Oba) uses a static permittivity of 8.0 to 8.8 by axis. Of two sites it is on the one that is lowest at a charge of +1, by 1.31 eV in PBEsol. Its other charges were started only there, and on another site its levels may differ.", "Only the nearest neighbours are listed, so longer bonds may be left out.", "The remaining notes are on the crystal's structure and ground state.", "The gap in r²SCAN is typically 20 to 30% too narrow, by our tests."], "caution": "Some of these results are doubtful; see the notes after them.", "values": {"host_band_gap_eV": 5.72, "stable_charges": null, "transition_levels": [{"charges": "+1/-1", "above_valence_band_eV": null, "below_conduction_band_eV": null}]}, "structure": {"cell": {"a": 4.587, "c": 8.917}, "sites": [["Sr", "2c", "1/3", "2/3", 0.25], ["Be", "2a", 0, 0, 0], ["Be", "4f", "1/3", "2/3", 0.5711], ["O", "2d", "2/3", "1/3", 0.25], ["O", "6g", 0.3344, 0, 0]], "relaxed_in": "r²SCAN", "starting_structure": "a measured one from the Crystallography Open Database"}, "ground_state": {"method": "r²SCAN", "program": "our DFT code", "energy_above_hull_meV_per_atom": 0, "magnetic_order": "none"}, "notes_on_the_results": {"notes": ["VASP then ran HSE06 on two of the defect's structures and on the perfect cell, with the atoms held. Those are the states that were stable in r²SCAN or might become so, and the hybrid hasn't tested any other charge. The valence-band top is the perfect cell's highest level, moved by r²SCAN's step from its k-point to the true top, and the gap of 5.7 eV is HSE06's by our DFT code.", "As the Fermi level rises through the gap, the defect's charge seems to go from +1 to −1. (+1/−1) isn't settled: at a charge of 0, the search for a trapped electron found only one that has at most a quarter of its orbital on any one atom, and whose depth this method can't give. Such a carrier can still be a small polaron that one atom shares with its neighbours. By r²SCAN or r²SCAN+rVV10, with the self-interaction taken out, most that we examined had over two thirds of their orbital on seven atoms. Whatever that state's energy, the charges +1 and −1 cross 5.42 eV above the valence-band top and 0.31 eV below the conduction-band bottom, so the donor level is at least that deep. The charge of −1 may not be stable at all, since the state at a charge of 0 may lie lower.", "Counting from the valence-band top, the study from r²SCAN's energies, in the same gap, has (+1/−1) unsettled at 5.47 eV. Not all of that study's levels are settled.", "At a charge of +1, it has 2 Be at 2.05 Å and 3 Sr at 2.87 to 2.94 Å, where O had 2 Be at 1.59 Å and 3 Sr at 2.65 Å. At a charge of −1, it has 2 Be at 2.08 Å and 2 Sr at 2.74 to 2.80 Å, where O had 2 Be at 1.59 Å and 2 Sr at 2.65 Å, and lies 0.7 Å off the site.", "HSE06 often makes so wide a gap too narrow, by a few tenths of an eV or, in the widest, by over 2 eV, so levels may lie further from one edge or both than is given, and one just inside the true gap may be missed."], "on_the_method": {"known_error": "Twenty donors' levels were 0.13 eV from measured ones on average, but the eight deeper than 0.1 eV were 0.3 off and the worst 1.2."}}, "run_times": {"this_property": ["Our DFT code, r²SCAN single point (16 atoms, 75 k-points): 10 s on 4 vCPUs (AMD EPYC).", "Our DFT code, HSE06 single point with band energies (16 atoms, 48 k-points, bands at 1 k-point): 12 s on 16 vCPUs (AMD EPYC).", "Our DFT code, r²SCAN single point with band energies (16 atoms, 196 k-points, bands at 4 k-points): 14 s on 4 vCPUs (Intel Xeon).", "Our DFT code, r²SCAN DFPT Γ-point phonons, permittivity and Born charges with their ground state (16 atoms, 75 k-points, further k-points of its own for the field's response): 21 s on 16 vCPUs (AMD EPYC).", "pydefect, finite-size charge corrections, 15 runs: 2 to 6 s each on 4 vCPUs, summing to 46 s.", "Its runs, timed or not, include those on the perfect crystal, and the semilocal search for the defect's structures."]}}